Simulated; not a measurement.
{"series": "Reduction of Mo(VI) with n × fluoride, at a net charge of −2, to Mo(V), with no proton", "what_changes": "the number of ligands, n", "about": "These values are gathered from the members' own records, and the series may have further members that aren't given here. A pair of members is compared in the methods that have both. The methods disagree on it if two put it in opposite orders, each by more than any stated margin, and it's otherwise too close to tell if one is within that margin. Signs are counted likewise. A percentage is null where the mean size is within the margin. Agreement between methods doesn't show that they're right.", "quantities": [{"quantity": "standard potential against the hydrogen electrode, in V, with 12 outer waters", "methods_and_checks": ["Single points in def2-TZVPD and SMD water, with any CCSD(T) in a local approximation (DLPNO) and near its basis limit, on B3LYP-D4's structures and vibrations of the lowest forms that a learned potential proposed, at 25 °C. Any CCSD(T) has ωB97M-V's outer waters. All methods share their arrangements, which scatter by about 6 kJ/mol a solute, so small differences between members may be chance. Against 76 potentials that were measured, or follow from measured constants, ωB97M-V's values with 12 outer waters were 0.20 V off on average (34% of their mean size), with a mean error of +0.12. The other methods' average misses were: PBE0-D3(BJ) 0.19, r²SCAN-D4 0.31, CCSD(T) 0.08 (on 12). Between like-charged cases that differ only in the ion or the ligand, the 104 changes were off by 35% of their measured mean size, and 96% of the 83 of 0.2 V or more had the right sign. Within one oxidation state, the 46 changes were off by 14% of their measured mean size, and 100% of the 35 of 0.2 V or more had the right sign. The check of ωB97M-V, whose marks were 0.3 V, 50% and 85%, was passed."], "members": [{"member": "n = 1", "note": "[MoO₃F(OH)(H₂O)]²⁻ + e⁻ ⇌ [MoO₂F(OH)₃]³⁻.", "ωB97M-V": -0.77, "PBE0-D3(BJ)": -0.87, "r²SCAN-D4": -1.1}, {"member": "n = 2", "note": "[MoO₃F₂(H₂O)]²⁻ + e⁻ ⇌ [MoO₂F₂(OH)₂]³⁻.", "ωB97M-V": -0.91, "PBE0-D3(BJ)": -0.96, "r²SCAN-D4": -1.27}, {"member": "n = 3", "note": "[MoO₂F₃(OH)]²⁻ + e⁻ ⇌ [MoO₂F₃(OH)]³⁻.", "ωB97M-V": -0.47, "PBE0-D3(BJ)": -0.53, "r²SCAN-D4": -0.8}, {"member": "n = 4", "note": "[MoO₂F₄]²⁻ + e⁻ ⇌ [MoO₂F₄]³⁻.", "ωB97M-V": -0.41, "PBE0-D3(BJ)": -0.42, "r²SCAN-D4": -0.71}, {"member": "n = 5", "note": "[MoOF₅(OH)]²⁻ + e⁻ ⇌ [MoOF₅(OH)]³⁻.", "ωB97M-V": -0.32, "PBE0-D3(BJ)": -0.38, "r²SCAN-D4": -0.71}], "agreement": {"margin": 0.05, "all methods": {"on_each_member's_sign": {"agree": 5, "disagree": 0}, "on_each_pair's_order": {"agree": 9, "disagree": 0, "too_close_to_tell": 1}}, "PBE0-D3(BJ) against ωB97M-V": {"on_each_member's_sign": {"agree": 5, "disagree": 0}, "on_each_pair's_order": {"agree": 9, "disagree": 0, "too_close_to_tell": 1}, "mean_difference": -0.056, "mean_absolute_difference_as_percent_of_the_mean_size": 9.7, "mean_absolute_difference_in_changes_between_members_as_percent_of_their_mean_size": 12.3}, "r²SCAN-D4 against ωB97M-V": {"on_each_member's_sign": {"agree": 5, "disagree": 0}, "on_each_pair's_order": {"agree": 9, "disagree": 0, "too_close_to_tell": 1}, "mean_difference": -0.342, "mean_absolute_difference_as_percent_of_the_mean_size": 59.4, "mean_absolute_difference_in_changes_between_members_as_percent_of_their_mean_size": 13.6}}}, {"quantity": "standard potential against the hydrogen electrode, in V, with no outer waters", "methods_and_checks": ["Single points in def2-TZVPD and SMD water, with any CCSD(T) in a local approximation (DLPNO) and near its basis limit, on B3LYP-D4's structures and vibrations of the lowest forms that a learned potential proposed, at 25 °C. Each species' form was chosen by ωB97M-V, allowing for outer waters, and so needn't be its lowest without them, or in another method. Against 76 potentials that were measured, or follow from measured constants, ωB97M-V's values with no outer waters were 0.47 V off on average (83% of their mean size), with a mean error of +0.43. The other methods' average misses were: PBE0-D3(BJ) 0.36, r²SCAN-D4 0.27, LC-ωPBE-D3(BJ) 0.44, CCSD(T) 0.29 (on 12). Between like-charged cases that differ only in the ion or the ligand, the 104 changes were off by 29% of their measured mean size, and 99% of the 83 of 0.2 V or more had the right sign. Within one oxidation state, the 46 changes were off by 18% of their measured mean size, and 100% of the 35 of 0.2 V or more had the right sign. The check of ωB97M-V, whose marks were 0.3 V, 50% and 85%, was missed."], "members": [{"member": "n = 1", "note": "[MoO₃F(OH)]²⁻ + H₂O + e⁻ ⇌ [MoO₂F(OH)₃]³⁻.", "ωB97M-V": -1.63, "PBE0-D3(BJ)": -2.03, "r²SCAN-D4": -2.22, "LC-ωPBE-D3(BJ)": -1.78}, {"member": "n = 2", "note": "[MoO₃F₂(H₂O)]²⁻ + e⁻ ⇌ [MoO₂F₂(OH)₂]³⁻.", "ωB97M-V": -1.26, "PBE0-D3(BJ)": -1.61, "r²SCAN-D4": -1.88, "LC-ωPBE-D3(BJ)": -1.37}, {"member": "n = 3", "note": "[MoO₂F₃(OH)]²⁻ + e⁻ ⇌ [MoO₂F₃(OH)]³⁻.", "ωB97M-V": -1.08, "PBE0-D3(BJ)": -1.39, "r²SCAN-D4": -1.68, "LC-ωPBE-D3(BJ)": -1.2}, {"member": "n = 4", "note": "[MoO₂F₄]²⁻ + e⁻ ⇌ [MoO₂F₄]³⁻.", "ωB97M-V": -0.97, "PBE0-D3(BJ)": -1.28, "r²SCAN-D4": -1.58, "LC-ωPBE-D3(BJ)": -1.09}, {"member": "n = 5", "note": "[MoOF₅(OH)]²⁻ + e⁻ ⇌ [MoOF₅(OH)]³⁻.", "ωB97M-V": -0.82, "PBE0-D3(BJ)": -1.15, "r²SCAN-D4": -1.49, "LC-ωPBE-D3(BJ)": -0.93}], "agreement": {"margin": 0.05, "all methods": {"on_each_member's_sign": {"agree": 5, "disagree": 0}, "on_each_pair's_order": {"agree": 10, "disagree": 0}}, "PBE0-D3(BJ) against ωB97M-V": {"on_each_member's_sign": {"agree": 5, "disagree": 0}, "on_each_pair's_order": {"agree": 10, "disagree": 0}, "mean_difference": -0.34, "mean_absolute_difference_as_percent_of_the_mean_size": 29.5, "mean_absolute_difference_in_changes_between_members_as_percent_of_their_mean_size": 11.5}, "r²SCAN-D4 against ωB97M-V": {"on_each_member's_sign": {"agree": 5, "disagree": 0}, "on_each_pair's_order": {"agree": 10, "disagree": 0}, "mean_difference": -0.618, "mean_absolute_difference_as_percent_of_the_mean_size": 53.6, "mean_absolute_difference_in_changes_between_members_as_percent_of_their_mean_size": 9.4}, "LC-ωPBE-D3(BJ) against ωB97M-V": {"on_each_member's_sign": {"agree": 5, "disagree": 0}, "on_each_pair's_order": {"agree": 10, "disagree": 0}, "mean_difference": -0.122, "mean_absolute_difference_as_percent_of_the_mean_size": 10.6, "mean_absolute_difference_in_changes_between_members_as_percent_of_their_mean_size": 4.7}}}]}